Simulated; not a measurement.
{"formula": "Th2N2Se", "space_group": "P-3m1", "property": "band gap", "method": {"name": "HSE06, without phonons or spin–orbit coupling, but for the values that name the coupling", "program": "dft", "known_error": "In our tests on 150 semiconductors to which it gave 1 to 4 eV, HSE06 missed the measured gap by 0.3 eV on average, and was up to about 1 eV too narrow in ionic ones."}, "notes": ["The change that spin–orbit coupling makes to the gap is from HSE06 made self-consistent with it.", "In our tests on 16 gaps under 4 eV, HSE06 with the coupling was 0.2 eV narrower than measured on average, and it can be 1 eV narrower in an ionic crystal."], "caution": "The crystal's structure or ground state is in some doubt; see the notes after the results.", "values": {"band_gap_eV": 2.34, "gap_type": "indirect", "valence_top_at": "K", "conduction_bottom_at": "Γ", "least_direct_gap_eV": 2.46, "least_direct_gap_at": "Γ", "band_gap_with_spin_orbit_eV": 2.25, "least_direct_gap_with_spin_orbit_eV": 2.43}, "structure": {"cell": {"a": 4.04, "c": 7.194}, "sites": [["Th", "2d", "1/3", "2/3", 0.2966], ["N", "2d", "1/3", "2/3", 0.6259], ["Se", "1a", 0, 0, 0]], "relaxed_in": "r²SCAN", "starting_structure": "a calculated one from the Materials Project"}, "ground_state": {"method": "r²SCAN", "program": "dft", "energy_above_hull_meV_per_atom": 0, "band_gap_eV": 1.68, "band_gap_with_spin_orbit_eV": 1.62, "magnetic_order": "none"}, "notes_on_the_results": {"notes": ["The remaining notes are on the crystal's structure and ground state.", "Learned potentials relaxed some other structures of this formula and put them higher, and DFT didn't calculate them, so one may still be lower."]}, "run_times": {"this_property": ["HSE06 single point with band energies, 2 runs (5 atoms, bands at 2 k-points): 7 s (48 k-points) and 14 s (144 k-points) on 16 vCPUs (AMD EPYC).", "HSE06+SOC single point with band energies (5 atoms, 48 k-points, bands at 2 k-points): 40 s on 16 vCPUs (AMD EPYC).", "Together these used 16 vCPU-minutes."]}}